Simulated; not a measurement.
{"formula": "Tl3PaSe4", "space_group": "Cmmm", "property": "orbital make-up of the electronic states", "method": {"name": "r²SCAN+rVV10, with Löwdin's projections of the states", "program": "our DFT code", "known_error": "In our tests on 61 crystals, our DFT code and VASP agreed within 0.05 eV on a centre and 1 point on a share nine times in ten, but another choice of orbitals often changes a share by 10 to 60% of itself, and typically moves a centre by 0.1 eV, or by 0.3 for an early metal's d and 0.7 for a metal's p."}, "notes": ["Our DFT code projects the states on free atoms' orbitals, made orthogonal by Löwdin's method, and our own script averages over energy, so counts and shares are approximate.", "A shell's centre is the mean energy of the middle 80% of its filled states, over all its element's atoms, and its marks are the means around their 10% and 90% points. Its count includes its share of the bonds, so a formally empty shell has one too.", "Energies are from the valence-band top, and states are counted down to −12 eV, or −17 for Tl 6s, Tl 6p, Pa 6d and Se 4p. A shell may have gaps between its marks, so its centre is a mean and needn't be a level. Weight in a distant band can pull a mark far out, and the centre too.", "In reality the 5f states of Pa are much changed by spin–orbit coupling and by correlation, which are left out, so their figures are only a rough guide.", "The shares of the highest filled and the lowest empty state are means over any states that are degenerate with them. Those within 0.3 eV can differ, since a flatter band nearby can outweigh that state.", "The rest of the states lies in shells that aren't named, such as most elements' outer s, or in no orbital, as between the atoms. Most metals' empty p shells aren't projected on, so their neighbours' counts and shares take in part of that weight.", "The d shell of Pa is wide enough to take in part of the neighbours' states, so its weight in the filled states can be too high.", "These states are calculated without spin–orbit coupling, which would split Se 4p and Tl 6p, and could mix or swap the make-up of the band edges.", "The remaining notes are on the crystal's structure and ground state.", "Few compounds of Pa have been made, so a missing competing phase is likelier than usual.", "The ground state's two gaps alone don't show whether spin–orbit coupling has inverted the bands.", "With spin–orbit coupling a gap in r²SCAN+rVV10 is usually too narrow, unless the bands are inverted, so it needn't be nearer the real one than the gap without."], "caution": "The crystal's structure or ground state is in some doubt; see the notes after the results.", "values": {"filled_shells": {"Tl 6s": {"electrons_per_atom": 1.9, "centre_eV": -4.88, "lower_mark_eV": -6.4, "upper_mark_eV": -1.0}, "Tl 6p": {"electrons_per_atom": 1.0, "centre_eV": null, "lower_mark_eV": null, "upper_mark_eV": -1.7}, "Pa 6d": {"electrons_per_atom": 2.7, "centre_eV": null, "lower_mark_eV": null, "upper_mark_eV": -1.3}, "Pa 5f": {"electrons_per_atom": 1.6, "centre_eV": -1.73, "lower_mark_eV": -3.1, "upper_mark_eV": -0.7}, "Se 4p": {"electrons_per_atom": 4.3, "centre_eV": -2.62, "lower_mark_eV": -4.8, "upper_mark_eV": -1.2}}, "shares_within_0.3_eV_of_the_valence_band_top_percent": {"Se 4p": 39, "Tl 6s": 28, "Pa 5f": 21, "Pa 6d": 8, "Tl 6p": 2, "the rest": 2}, "shares_within_0.3_eV_of_the_conduction_band_bottom_percent": {"Pa 5f": 90, "Tl 6p": 5, "Pa 6d": 3, "Se 4p": 1, "the rest": 1}, "shares_of_the_highest_filled_state_percent": {"Pa 5f": 39, "Se 4p": 35, "Tl 6s": 24, "the rest": 2}, "shares_of_the_lowest_empty_state_percent": {"Pa 5f": 87, "Tl 6p": 11, "Se 4p": 1, "the rest": 1}}, "structure": {"cell": {"a": 9.202, "b": 12.583, "c": 4.26}, "sites": [["Tl", "2a", 0, 0, 0], ["Tl", "4f", 0.25, 0.25, 0.5], ["Pa", "2b", 0.5, 0, 0], ["Se", "4h", 0.2923, 0, 0.5], ["Se", "4i", 0, 0.2864, 0]], "relaxed_in": "r²SCAN+rVV10", "starting_structure": "a calculated one from the Alexandria database"}, "ground_state": {"method": "r²SCAN+rVV10", "program": "our DFT code", "energy_above_hull_meV_per_atom": 0, "magnetic_order": "none"}, "notes_on_the_results": {"notes": ["Part of Tl 6p lies far down, among the s bands, which pull its lower mark down to −12.7 eV, and can pull its centre too, which comes out at −4.44 eV, so neither is given as a value.", "Part of Pa 6d lies far down, among the s bands, which pull its lower mark down to −13.0 eV, and can pull its centre too, which comes out at −4.44 eV, so neither is given as a value.", "The remaining notes are on the crystal's structure and ground state.", "In r²SCAN+rVV10, a gap as narrow as this crystal's is often half the real one, or less."]}, "run_times": {"this_property": ["Our DFT code, r²SCAN+rVV10 single point with density of states (8 atoms, 112 k-points, 832-point k-mesh for the density of states): 29 s on 16 vCPUs (Intel Xeon)."]}}